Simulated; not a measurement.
{"formula": "TlMg2InCl6", "space_group": "C2/c", "property": "electric field gradients and quadrupole couplings", "method": {"name": "r²SCAN+rVV10", "program": "dft", "known_error": "In our tests on 74 crystals, 83 quadrupole couplings of various elements lay typically 10% from the measured ones, and within 25% four times in five, though small ones can be far off."}, "notes": ["The gradients are for atoms at rest. Vzz is the tensor's principal value of largest size. A coupling is the size of eQVzz/h, for the isotope's tabulated quadrupole moment Q (Stone, IAEA, INDC(NDS)-0833, 2021). A site's number counts its element's sites in the structure's order.", "Spin–orbit coupling is left out, which can move the gradients at and beside Tl and In. In our tests it moved some heavy elements' by next to nothing, and Bi's in Bi₂Se₃ by over half.", "We haven't compared a gradient at Tl with measurement, so the known error doesn't cover it.", "The remaining notes are on the crystal's structure and ground state.", "Without spin–orbit coupling, the gap in r²SCAN+rVV10 of a halide of Tl or Pb is typically about 10% too narrow."], "caution": "The crystal's structure or ground state is in some doubt; see the notes after the results.", "values": {"sites": {"Tl": {"Vzz_1e21_V_per_m2": -6.13, "asymmetry": 0.1}, "Mg": {"Vzz_1e21_V_per_m2": 1.28, "asymmetry": 0.75, "isotope": "25Mg", "quadrupole_coupling_size_MHz": 6.14, "highest_NQR_line_MHz": 1.69}, "In": {"Vzz_1e21_V_per_m2": 1.68, "asymmetry": 0.55, "isotope": "115In", "quadrupole_coupling_size_MHz": 31.3, "highest_NQR_line_MHz": 5.08}, "Cl1": {"Vzz_1e21_V_per_m2": 6.45, "asymmetry": 0.22, "Vzz_axis": "towards a neighbouring Mg", "isotope": "35Cl", "quadrupole_coupling_size_MHz": 12.7, "highest_NQR_line_MHz": 6.42}, "Cl2": {"Vzz_1e21_V_per_m2": 5.62, "asymmetry": 0.06, "Vzz_axis": "towards a neighbouring Mg", "isotope": "35Cl", "quadrupole_coupling_size_MHz": 11.1, "highest_NQR_line_MHz": 5.55}, "Cl3": {"Vzz_1e21_V_per_m2": 7.39, "asymmetry": 0.54, "Vzz_axis": "at 25° to its shortest bond (to Mg)", "isotope": "35Cl", "quadrupole_coupling_size_MHz": 14.6, "highest_NQR_line_MHz": 7.64}}}, "structure": {"cell": {"a": 14.623, "b": 11.239, "c": 7.271, "beta": 104.4}, "sites": [["Tl", "4e", 0, 0.1817, 0.25], ["Mg", "8f", 0.2018, 0.1101, 0.7558], ["In", "4e", 0, 0.5509, 0.25], ["Cl", "8f", 0.1394, 0.3603, 0.1187], ["Cl", "8f", 0.1318, 0.285, 0.6207], ["Cl", "8f", 0.1402, 0.0334, 0.0095]], "relaxed_in": "r²SCAN+rVV10", "starting_structure": "a calculated one from the Alexandria database"}, "ground_state": {"method": "r²SCAN+rVV10", "program": "dft", "energy_above_hull_meV_per_atom": 110, "magnetic_order": "none"}, "notes_on_the_results": {"notes": ["By Löwdin's projections, Cl1's p orbital along the axis of Vzz holds 1.82 electrons, and the two across it 1.90 each on average; Cl2's p orbital along the axis of Vzz holds 1.83 electrons, and the two across it 1.90 each on average; Cl3's p orbital along the axis of Vzz holds 1.86 electrons, and the two across it 1.93 each on average. These counts move charge from anions to cations, so they compare only between sites with like neighbours, and to about 0.03 electron. In our tests an imbalance of under 0.2 electron followed the gradient poorly.", "The remaining notes are on the crystal's structure and ground state.", "The crystal's relaxation moved far from the starting structure."]}, "run_times": {"this_property": ["r²SCAN+rVV10 single point with electric field gradients (20 atoms, 75 k-points): 25 s on 16 vCPUs (Intel Xeon).", "r²SCAN+rVV10 single point (20 atoms, 75 k-points): 19 s on 16 vCPUs (AMD EPYC).", "Together these used 12 vCPU-minutes."]}}